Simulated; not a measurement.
{"formula": "MoFe2Ni9", "space_group": "P4/mmm", "property": "optical response and colour of a metal", "method": {"name": "r²SCAN", "program": "dft", "known_error": "In our tests on 21 metals, its reflectance near 633 nm missed the measured one by 4 percentage points in the median, but by 19 to 28 in copper, TiN and AuAl₂, and in an earlier test by 38 in VN."}, "notes": ["The spectrum is that of independent particles, without local fields or spin–orbit coupling. The free electrons' damping isn't calculated, but taken as 0.1 eV. The transitions between bands are smeared by 0.1 eV, and their lifetimes, which would smooth peaks and dips, are left out.", "A reflectance is a flat surface's at normal incidence, and the colour is that of its mirror reflection in daylight. They and ε are means over polarisations. The film is free-standing and has that mean ε, and the sunlight is AM1.5G. The sphere is far smaller than the wavelength, and a value for a range is a mean over photon energy.", "These are the figures of the magnetic order that is given, and can change much with that order. The plasma energy and colour can be far off if the moments are false.", "The lowest plasmon is taken as the first energy at which ε₁ rises through zero with an ε₂ under 2, or under 5 if that zero is sharp.", "The remaining notes are on the crystal's structure and ground state.", "r²SCAN puts the magnetic metals Cr, Fe and Co too low in energy beside many of their compounds, so one that has been made can seem unstable, most of all where that element is among its competing phases.", "r²SCAN can give a metal moments that are too large, or that the real one lacks, and can choose the wrong order."], "caution": "The crystal's structure or ground state is in some doubt; see the notes after the results.", "structure": {"cell": {"a": 3.542, "c": 10.626}, "sites": [["Mo", "1a", 0, 0, 0], ["Fe", "2g", 0, 0, 0.3386], ["Ni", "1c", 0.5, 0.5, 0], ["Ni", "2e", 0, 0.5, 0.5], ["Ni", "2h", 0.5, 0.5, 0.3352], ["Ni", "4i", 0, 0.5, 0.1703]], "relaxed_in": "r²SCAN", "starting_structure": "a calculated one from the Alexandria database"}, "values": {"unscreened_plasma_energy_of_free_electrons_eV": 2.95, "least_unscreened_plasma_energy_over_polarisations_eV": 2.17, "polarisation_of_plasmon_and_onset": "across c", "lowest_plasmon_eV": null, "interband_onset_eV": null, "reflectance_percent": {"450 nm": 65, "550 nm": 67, "633 nm": 69, "650 nm": 69}, "permittivity_at_633_nm": {"ε1": -12, "ε2": 40}, "interband_ε2": {"0.5 eV": 78, "0.75 eV": 74, "1 eV": 66, "1.25 eV": 61, "1.5 eV": 54, "2 eV": 38, "3 eV": 20, "5 eV": 5.9}, "plasmonic_quality_−ε1/ε2_at_633_nm": 0.3, "colour_CIELAB": {"L*": 86, "a*": 1, "b*": 2, "C*": 2}, "sunlight_absorbed_by_an_opaque_piece_percent": 32, "daylight_through_a_10_nm_film_percent": 12, "width_of_hyperbolic_range_eV": 0.0, "absorption_of_a_small_sphere_in_water_um2_per_um3": {"400 to 700 nm": 9.4, "700 to 1350 nm": 2.6}, "mean_interband_ε2_from_800_to_2500_nm": 65}, "ground_state": {"method": "r²SCAN", "program": "dft", "energy_above_hull_meV_per_atom": 45, "magnetic_order": "ferromagnetic", "kind_of_order_is_decided_in_this_method": false}, "notes_on_the_results": {"notes": ["The free electrons' plasma energy is 2.95 eV (3.3 across c and 2.2 along c). The plasmon is given for light polarised across c, where the crystal conducts best. That polarisation's ε₁ first rises through zero at 0.51 eV, but with an ε₂ of 83 that is too damped to count as a plasmon. That polarisation has no plasmon up to 24 eV.", "For light polarised across c, the ε₂ of the transitions between bands is already over 1 at 0.3 eV, the lowest energy that is looked at, so no onset is given.", "The absorption of a small sphere of it in water has no strong, clear peak between 0.5 and 5 eV, but rises to 90 μm² per μm³ by 5 eV. The sphere's plasmon needs ε₁ near −3.5 and a small ε₂.", "From 0.3 eV, the lowest energy that is looked at, to 0.50 eV, ε₁ is negative for one polarisation and positive for another, and that is the widest of several such stretches. But to count as hyperbolic it has to be larger in size than ε₂ in both, and no such range is 0.05 eV wide. Within that stretch it comes nearest at 0.30 eV, where ε is −55 + 160i across c and 45 + 106i along c.", "The remaining notes are on the crystal's structure and ground state.", "The magnetic order is undecided, since the lowest states are too close to rank with confidence."]}, "run_times": {"this_property": ["r²SCAN single point with independent-particle optics (12 atoms, 784 k-points, 196-point k-mesh for the optics, 216 bands, k·p interpolation between the k-points, spin-polarised): 74 s on 16 vCPUs (Intel Xeon)."]}}